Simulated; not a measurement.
{"material": "amorphous Al₇₆Si₁₂Zr₁₂ oxide", "family": "optical oxide films and glasses", "design": {"base": "Al", "second": "Si", "second_percent": 12, "third": "Zr", "third_percent": 12, "fourth": null, "fourth_percent": 0}, "nominal_atomic_percent": {"Al": 29.01, "O": 61.83, "Si": 4.58, "Zr": 4.58}, "method": "One cell of this glass, which learned potentials quenched from the melt and DFT then relaxed. One cell's values scatter about the glass's. Springs kept the hot anions from pairing. So fast a quench leaves more disorder than a real glass has, and the composition may really crystallise or unmix. VASP then calculated the cells in r²SCAN+rVV10 at one k-point, without spin. A cell counts as relaxed if no force is over 0.15 eV/Å. A learned potential proposes how the ions follow a strain or a field, and directions in which it slides are pinned. That can leave one cell's modulus a fifth too high. The moduli are Voigt's averages, an upper bound. Neighbours are counted within 1.32 times the cation's usual distance to its three nearest anions, and their means are over the cations. The mean bond length averages each kind of bond's median. The formation energy is from the elements' crystals and molecules, whose runs had their own cutoff and k-meshes, with no correction. The electrons' responses are plain r²SCAN's. The spectrum is of independent electrons on a finer mesh, with the empty bands raised by HSE06's shift. Tauc's line is fitted where α is 30,000 to 200,000 per cm, and no gap is given where it ends well below the cells' lowest transitions. The index is at 633 nm, from ε∞ in a finite field, with that spectrum's dispersion.", "check_against_measurements": {"summary": "Against measurements on dense films and bulk glasses of oxides and oxynitrides, this method's mean error, and its root-mean-square error in a change, were: density 1% low and 5% (45 cases); Young's modulus 18% low and 21% (29 cases); index 1% high and 3% (34 cases); dielectric constant κ 3% low and 37% (76 cases); Tauc gap 13% low and 23% (31 cases, and 1 with no value). Over amorphous materials of all sorts, they were 1% high and 2% for 50 bond lengths, and 1% high and 13% for 53 coordination numbers. No formation energy or thermal conductivity was compared.", "properties": {"density": {"bar": "met", "least_change_taken_as_resolved": "12%"}, "Young's modulus": {"bar": "missed, with an error in a change of 21% (23% among films), against a bar of 11% and 64% for predicting no change", "least_change_taken_as_resolved": "26%"}, "refractive index": {"bar": "missed, with an error in a change of 4.1% among films, against a bar of 3.5% and 19% for predicting no change", "least_change_taken_as_resolved": "7%"}, "dielectric constant κ": {"bar": "missed, with an error in a change of 37% (45% among films), against a bar of 15% and 90% for predicting no change", "least_change_taken_as_resolved": "57%"}, "Tauc gap": {"bar": "missed, with an error in a change of 23%, against a bar of 9% and 39% for predicting no change", "least_change_taken_as_resolved": "26%"}, "mean bond length": {"bar": "missed, with an error in a change of 2.7% among films, against a bar of 2% and 22% for predicting no change", "least_change_taken_as_resolved": "4%"}, "mean coordination number": {"bar": "missed, with an error in a change of 13% (15% among films), against a bar of 10% and 69% for predicting no change", "least_change_taken_as_resolved": "17%"}}}, "atoms_in_the_cell": {"Al": 28, "O": 60, "Si": 5, "Zr": 4}, "density_g_per_cm3": 3.435, "youngs_modulus_gpa": 141.556, "mean_coordination": 4.703, "mean_bond_length_angstrom": 1.833, "formation_energy_ev_per_atom": -3.235, "static_dielectric_constant": 10.414, "refractive_index": 1.73, "tauc_gap_ev": 5.63, "bulk_modulus_gpa": 124.405, "shear_modulus_gpa": 54.014, "electronic_dielectric_constant": 2.941, "hse06_gap_between_levels_at_gamma_ev": 5.646, "failures": [], "structure_from_the_learned_potential": {"cubic_cell_side_angstrom": 10.238, "positions_angstrom": {"Al": [[3.505, 2.576, 2.07], [3.907, 1.957, 9.715], [4.562, 5.191, 1.156], [1.142, 6.477, 3.874], [4.302, 9.659, 3.492], [7.708, 6.057, 0.295], [10.121, 5.479, 1.569], [2.265, 9.933, 1.111], [1.005, 3.543, 4.042], [6.416, 3.149, 10.106], [0.823, 2.708, 0.988], [10.025, 0.276, 2.671], [2.885, 7.375, 1.396], [2.368, 1.238, 4.738], [5.911, 1.272, 1.905], [9.735, 3.176, 8.696], [5.552, 8.604, 10.228], [4.706, 5.329, 6.736], [3.138, 7.501, 8.607], [0.218, 7.822, 9.631], [5.318, 6.787, 3.807], [1.778, 5.055, 9.364], [9.518, 10.172, 7.791], [6.362, 0.595, 8.244], [8.548, 0.968, 0.17], [2.398, 0.138, 8.492], [8.218, 7.461, 7.279], [3.675, 4.323, 4.261]], "O": [[8.044, 0.488, 8.774], [2.984, 1.819, 8.1], [0.742, 10.204, 8.708], [3.222, 5.378, 0.046], [4.195, 1.011, 2.554], [4.364, 2.985, 5.17], [3.287, 0.308, 10.044], [4.68, 8.229, 4.528], [6.101, 9.924, 1.038], [1.106, 0.891, 1.661], [9.863, 2.088, 10.086], [1.783, 2.442, 5.9], [9.445, 6.818, 0.487], [7.563, 4.768, 4.313], [8.93, 9.868, 1.236], [2.33, 2.507, 3.481], [4.935, 2.548, 0.85], [6.681, 7.931, 6.646], [3.374, 4.331, 7.27], [7.123, 7.161, 3.601], [1.558, 6.391, 2.155], [8.347, 4.84, 1.5], [4.51, 6.645, 2.223], [0.426, 4.474, 0.084], [2.542, 2.73, 0.543], [9.334, 9.042, 3.542], [4.702, 5.594, 4.951], [6.354, 2.511, 3.167], [7.844, 6.136, 8.59], [6.19, 4.593, 7.188], [6.087, 4.904, 0.268], [6.842, 7.575, 0.757], [1.184, 3.743, 8.175], [8.796, 6.688, 5.808], [8.982, 1.576, 2.992], [3.97, 7.819, 10.173], [1.961, 4.98, 4.482], [7.882, 3.59, 9.085], [1.121, 7.876, 4.88], [3.071, 9.029, 7.655], [5.909, 0.397, 6.57], [7.492, 2.315, 5.715], [4.291, 6.86, 7.452], [1.502, 8.467, 0.475], [8.922, 4.231, 7.062], [3.125, 8.945, 2.336], [5.63, 9.304, 8.662], [5.573, 2.046, 8.881], [9.609, 1.902, 7.306], [0.98, 0.204, 4.272], [6.212, 10.107, 3.471], [0.303, 3.752, 2.405], [3.803, 0.288, 5.011], [9.539, 9.577, 6.143], [9.73, 3.257, 4.816], [9.274, 8.354, 8.376], [4.039, 4.188, 2.551], [9.673, 6.092, 3.45], [1.506, 6.733, 8.78], [7.35, 2.027, 0.918]], "Si": [[2.377, 3.089, 7.242], [0.118, 9.13, 4.862], [8.298, 6.184, 4.376], [7.575, 4.687, 7.897], [8.931, 2.823, 6.135]], "Zr": [[8.196, 3.353, 2.961], [5.751, 1.655, 4.948], [7.484, 8.88, 2.321], [4.958, 8.767, 6.564]]}}, "structure_relaxed_by_dft": {"cubic_cell_side_angstrom": 10.24, "positions_angstrom": {"Al": [[3.503, 2.579, 2.073], [3.908, 1.967, 9.714], [4.562, 5.19, 1.149], [1.149, 6.473, 3.874], [4.295, 9.666, 3.492], [7.708, 6.054, 0.306], [10.118, 5.47, 1.577], [2.251, 9.942, 1.091], [1.004, 3.537, 4.045], [6.422, 3.149, 10.113], [0.818, 2.71, 0.993], [10.021, 0.27, 2.67], [2.884, 7.396, 1.408], [2.359, 1.234, 4.733], [5.908, 1.273, 1.903], [9.739, 3.179, 8.704], [5.546, 8.594, 10.235], [4.708, 5.332, 6.733], [3.138, 7.494, 8.607], [0.217, 7.789, 9.643], [5.32, 6.788, 3.802], [1.784, 5.036, 9.365], [9.527, 10.183, 7.791], [6.359, 0.588, 8.248], [8.55, 0.962, 0.165], [2.416, 0.15, 8.475], [8.238, 7.468, 7.29], [3.676, 4.327, 4.261]], "O": [[8.045, 0.478, 8.772], [3.014, 1.829, 8.09], [0.757, 0.038, 8.68], [3.246, 5.334, 0.011], [4.202, 1.022, 2.569], [4.364, 2.99, 5.164], [3.287, 0.315, 10.037], [4.687, 8.234, 4.516], [6.082, 9.913, 1.049], [1.099, 0.892, 1.662], [9.853, 2.094, 10.1], [1.778, 2.44, 5.895], [9.441, 6.81, 0.502], [7.561, 4.774, 4.328], [8.927, 9.866, 1.236], [2.326, 2.504, 3.476], [4.935, 2.551, 0.852], [6.701, 7.936, 6.645], [3.364, 4.345, 7.251], [7.126, 7.163, 3.611], [1.566, 6.393, 2.149], [8.342, 4.835, 1.511], [4.506, 6.648, 2.218], [0.424, 4.471, 0.084], [2.537, 2.72, 0.546], [9.335, 9.035, 3.541], [4.701, 5.602, 4.951], [6.354, 2.513, 3.165], [7.855, 6.145, 8.601], [6.19, 4.603, 7.2], [6.094, 4.901, 0.273], [6.839, 7.573, 0.759], [1.189, 3.727, 8.181], [8.811, 6.698, 5.813], [8.981, 1.572, 2.997], [3.962, 7.808, 10.177], [1.965, 4.977, 4.478], [7.886, 3.593, 9.091], [1.125, 7.874, 4.877], [3.076, 9.024, 7.656], [5.895, 0.399, 6.576], [7.488, 2.326, 5.707], [4.305, 6.863, 7.458], [1.492, 8.476, 0.462], [8.924, 4.241, 7.067], [3.117, 8.966, 2.327], [5.63, 9.297, 8.669], [5.582, 2.045, 8.885], [9.595, 1.909, 7.31], [0.97, 0.203, 4.274], [6.218, 10.115, 3.477], [0.305, 3.755, 2.407], [3.794, 0.29, 5.01], [9.528, 9.579, 6.145], [9.731, 3.266, 4.819], [9.304, 8.361, 8.387], [4.041, 4.191, 2.552], [9.681, 6.092, 3.448], [1.51, 6.718, 8.788], [7.342, 2.007, 0.909]], "Si": [[2.382, 3.09, 7.235], [0.113, 9.126, 4.864], [8.304, 6.19, 4.382], [7.579, 4.697, 7.905], [8.925, 2.834, 6.138]], "Zr": [[8.191, 3.353, 2.978], [5.745, 1.649, 4.946], [7.48, 8.882, 2.326], [4.968, 8.76, 6.564]]}}, "run_times": ["melt and quench on the learned potential PET-MAD-S 1.6 (with VASP's single points, to correct its pressure), 6 runs (97 to 102 atoms): 5,709 to 7,034 s each on 4 vCPUs (AMD EPYC).", "r²SCAN+rVV10 relaxation in VASP, 6 runs (97 to 102 atoms): 236 to 510 s each on 16 vCPUs (AMD EPYC, Intel Xeon).", "r²SCAN response to a field in VASP, 4 runs (97 to 102 atoms): 1,062 to 1,237 s each on 16 vCPUs (AMD EPYC, Intel Xeon).", "r²SCAN+rVV10 force constants in VASP, 4 runs (97 to 102 atoms): 371 to 645 s each on 16 vCPUs (AMD EPYC).", "r²SCAN+rVV10 elastic constants in VASP, 6 runs (97 to 102 atoms): 514 to 986 s each on 16 vCPUs (AMD EPYC, Intel Xeon).", "HSE06 levels in VASP, 4 runs (97 to 102 atoms): 78 to 164 s each on 16 vCPUs (AMD EPYC, Intel Xeon).", "r²SCAN optical spectrum in VASP, 4 runs (97 to 102 atoms): 243 to 668 s each on 16 vCPUs (AMD EPYC, Intel Xeon)."]}